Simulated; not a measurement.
{"molecule": "InF3(thf)", "what": "The cross section and rate for the ionisation of trifluoro(tetrahydrofuran)indium by electrons, with its polarisability, in the gas", "formula": "C4H8F3InO", "ligands": {"thf": "tetrahydrofuran"}, "about": "Each species is calculated as one molecule in vacuum, in its lowest form found. Molecules are chosen to fill series, and some have never been made.", "series": ["The ions of MF3(thf), in the gas", "The ions of In(thf)X3, in the gas", "The ions of InF3L (L neutral), in the gas"], "method": {"structure": "The lowest form found of the neutral, a singlet, from starts that the learned potential OrbMol-v2 proposed. It was relaxed in ωB97X-D3(BJ), in PySCF.", "cross_section": "The binary-encounter-Bethe (BEB) model of Kim and Rudd (Phys. Rev. A 50, 3954), a formula with no fitted constant, on the binding and kinetic energies of Hartree–Fock orbitals from PySCF 2.15.1. Those are in def2-TZVP. The level with the largest share (96%) of the orbital that ωB97X-D3(BJ)'s ion lacks is moved to ωB97M-V's vertical ionisation energy, as is any that lies above that, and the others keep Hartree–Fock's energies, which are often too deep. The rates depend strongly on those levels, so they're rougher than the peak. It's the total over all the ions that a collision gives, but leaves out excitation followed by autoionisation. Orbitals of like energies are listed together. Atoms beyond Ne have that basis uncontracted, and SBKJC core potentials, after Huo and Kim (Chem. Phys. Lett. 319, 576). Ionisation from those cores is left out.", "on_G₀W₀'s_levels": "The same sum, on ωB97X-D3(BJ)'s orbitals in that basis, with their binding energies from PySCF's G₀W₀ (density-fitted, by analytic continuation), and with no level moved. Each estimates a band of the photoelectron spectrum, without spin–orbit coupling, though beyond about 20 eV a real band often breaks up into satellites. Levels that DFT puts deeper than 40 eV only keep DFT's energies, and are marked so. A level's make-up is Löwdin's, in the free atoms' orbitals.", "dipole_and_polarisability": "ωB97M-V without its VV10 term, in PySCF, with all electrons in x2c-TZVPPall and diffuse functions. The polarisability is the electronic part alone, from the dipole in small static fields."}, "checks_against_measurements": ["On 13 measured peak cross sections of main-group molecules (etchants, CO2 and halides of Si, Ga, Ge and Sn), BEB on Hartree–Fock's levels is off by a mean of 1.54 Å² (20.6%), and it misses the limits that were set beforehand (20% in values, 50% in their differences, and 85% of those with the right sign). Its mean signed error is -9.8%, and its largest is 3.71 Å². Its differences between related molecules are 38% off, and 10 of the 11 that are clearly not zero have the right sign. On those 13, BEB on G₀W₀'s levels is off by 22.7%, and misses the limits too. On 7 more (alcohols, oxides of nitrogen and C2H2), which are too few to judge, the two are off by 12.5% and 20.6%, or 16.1% and 19.5% with a rough value for SiMe4.", "The rates, and the cross sections away from the peak, aren't checked.", "On 240 measured photoelectron bands up to 20 eV, of 50 small closed-shell molecules with no metal (matched in order), G₀W₀ is off by a mean of 0.24 eV (1.6%) and at most 1.0 eV, which passes the limit of 3% that was set beforehand. On 58 measured first bands of closed shells, many with heavy atoms, G₀W₀ is off by a mean of 0.15 eV (1.3%) and at most 0.5 eV, which passes the limit of 3% that was set beforehand. Radicals' aren't checked.", "On 16 measured polarisabilities (of hydrides, halides, three metallocenes and OsO4), ωB97M-V is off by a mean of 0.31 Å³ (3.6%), which passes the limit of 6% that was set beforehand, as do its trends. It had no case like this one, so this counts as unchecked."], "vertical_ionisation_energy_eV": {"ωB97M-V": 11.46, "PBE0-D3(BJ)": 11.19, "r²SCAN-D4": 10.72, "B2GP-PLYP-D3(BJ)": 11.61}, "Hartree–Fock_orbitals_[binding_eV,kinetic_eV,electrons]": [[13.3, 50.5, 2, "moved to the ionisation energy"], [14.0, 32.0, 2], [14.3, 38.6, 2], [14.7, 38.3, 2], [15.1, 87.1, 4], [15.2, 64.5, 2], [15.6, 80.9, 6], [15.9, 69.6, 2], [16.1, 77.3, 4], [16.7, 43.2, 2], [17.2, 59.4, 2], [17.4, 32.8, 2], [17.9, 44.1, 2], [20.1, 35.9, 4], [23.2, 37.8, 2], [23.5, 42.1, 2], [28.3, 53.1, 2], [28.7, 120.5, 8], [28.8, 109.3, 2], [30.3, 45.1, 2], [39.3, 66.9, 2], [40.5, 104.0, 6], [98.1, 89.5, 6], [145.3, 59.6, 2], [307.4, 436.0, 8], [561.6, 794.4, 2], [713.3, 1013.4, 6]], "BEB_cross_section_Å²": {"12 eV": 0.0376, "15 eV": 0.363, "20 eV": 2.83, "30 eV": 7.89, "50 eV": 13.5, "70 eV": 15.5, "100 eV": 16.2, "200 eV": 14.3, "500 eV": 9.17, "1000 eV": 5.77}, "its_peak": {"eV": 100, "Å²": 16.2}, "BEB_rate_coefficient_for_Maxwellian_electrons_m³_per_s": {"kT = 2 eV": {"value": 7.8e-17, "with_the_methods'_highest_and_lowest_ionisation_energies": [7.5e-17, 9.8e-17]}, "kT = 3 eV": {"value": 1e-15, "with_the_methods'_highest_and_lowest_ionisation_energies": [1e-15, 1.2e-15]}, "kT = 5 eV": {"value": 1e-14, "with_the_methods'_highest_and_lowest_ionisation_energies": [1e-14, 1.1e-14]}, "kT = 10 eV": {"value": 7.6e-14, "with_the_methods'_highest_and_lowest_ionisation_energies": [7.5e-14, 7.7e-14]}}, "on_G₀W₀'s_levels": {"G₀W₀_levels_[binding_eV,kinetic_eV,electrons,make-up]": [[11.9, 56.3, 2, "54% O 2p, 22% H 1s"], [13.1, 67.7, 2, "64% F 2p, 20% C 2p"], [13.2, 87.2, 6, "95% F 2p"], [13.4, 81.6, 4, "89% F 2p"], [13.5, 46.4, 4, "52% C 2p"], [14.0, 58.9, 4, "50% F 2p, 34% C 2p"], [14.1, 76.6, 2, "88% F 2p"], [14.3, 55.7, 2, "32% C 2p, 28% F 2p"], [15.4, 46.8, 2, "35% C 2p, 24% F 2p"], [15.8, 50.3, 2, "29% C 2p, 28% F 2p"], [16.2, 30.5, 2, "62% C 2p, 28% H 1s"], [16.5, 42.9, 2, "41% C 2p, 29% O 2p"], [18.3, 32.8, 2, "53% C 2p, 22% O 2p"], [18.6, 36.4, 2, "42% C 2p, 27% O 2p"], [21.1, 41.3, 4, "30% C 2s, 29% C 2p"], [25.3, 50.4, 2, "45% C 2s"], [25.3, 118.0, 10, "93% In 4d"], [26.4, 43.9, 2, "52% C 2s"], [34.0, 80.7, 2, "36% F 2s, 35% O 2s"], [34.2, 90.2, 2, "56% F 2s, 23% O 2s"], [34.5, 104.8, 4, "90% F 2s"], [85.7, 89.7, 6, "100% In 4p", "DFT's"], [128.8, 60.4, 2, "100% In 4s", "DFT's"], [281.3, 435.5, 8, "99% C 1s", "DFT's"], [525.2, 793.8, 2, "100% O 1s", "DFT's"], [671.9, 1012.9, 6, "100% F 1s", "DFT's"]], "BEB_cross_section_Å²": {"12 eV": 0.00484, "15 eV": 0.866, "20 eV": 4.2, "30 eV": 10.1, "50 eV": 16.2, "70 eV": 18.3, "100 eV": 18.9, "200 eV": 16.5, "500 eV": 10.4, "1000 eV": 6.55}, "its_peak": {"eV": 96, "Å²": 18.9}, "BEB_rate_coefficient_for_Maxwellian_electrons_m³_per_s": {"kT = 2 eV": 1.2e-16, "kT = 3 eV": 1.6e-15, "kT = 5 eV": 1.5e-14, "kT = 10 eV": 9.7e-14}, "agreement": "Its first level, at 11.92 eV, is 4% above ωB97M-V's vertical ionisation energy. Its peak is 17% above that on Hartree–Fock's levels, and its rate at kT = 3 eV is 53% above theirs."}, "in_ωB97M-V": {"dipole_moment_D": 6.89, "mean_polarisability_Å³": 11.9}, "atoms_in_ωB97X-D3(BJ)_Å": "In 0.000 0.000 0.000; F -1.086 0.923 -1.317; F 0.128 0.789 1.781; F 1.525 -1.045 -0.627; C -0.736 -3.733 1.753; C -1.988 -3.105 2.373; C -1.925 -1.662 1.885; O -1.191 -1.728 0.621; C -0.695 -3.080 0.382; H 0.163 -3.462 2.330; H -0.787 -4.829 1.688; H -2.004 -3.163 3.470; H -2.894 -3.604 1.992; H -2.906 -1.215 1.674; H -1.360 -1.004 2.561; H 0.306 -2.992 -0.062; H -1.380 -3.563 -0.332", "run_times": ["ωB97X-D3(BJ) relaxations of a neutral species, with its vibrations, and its single points in four functionals and with spin–orbit coupling, and its ions at that structure, its Hartree–Fock orbitals and its dipole in small fields, in PySCF (17 atoms): 1,309 s on 8 vCPUs (AMD EPYC).", "ωB97X-D3(BJ) single points of a neutral and its cation, with the neutral's Hartree–Fock orbitals and G0W0 levels, in PySCF (17 atoms): 161 s on 8 vCPUs (AMD EPYC)."]}